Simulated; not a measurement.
{"formula": "LiPaSb2S6", "space_group": "R3", "property": "refractive index and optical absorption", "method": {"name": "r²SCAN+rVV10 by independent particles, moved to HSE06's gap, without excitons, local fields, phonons or spin–orbit coupling", "program": "dft", "known_error": "In our tests on 54 crystals with direct gaps over 1.2 eV, it missed the refractive index measured below the gap by 3% on average, while Abbe numbers were about a quarter too high, and absorption near the edge was often only half the measured."}, "notes": ["The onsets share the error of HSE06's gap. In our three tests on gaps that end in an empty f level, HSE06 without spin–orbit coupling lay 0 to 1.1 eV above the measured optical gap.", "Coordinates of k are in the reciprocal axes of the conventional cell.", "The remaining notes are on the crystal's structure and ground state.", "Few compounds of Pa have been made, so a missing competing phase is likelier than usual.", "The gap in r²SCAN+rVV10 is typically 20 to 30% too narrow, by our tests.", "With spin–orbit coupling a gap in r²SCAN+rVV10 is usually too narrow, so it needn't be nearer the real one than the gap without."], "caution": "Some of these results are doubtful; see the notes after them.", "structure": {"cell": {"a": 6.932, "c": 18.166}, "sites": [["Li", "3a", 0, 0, 0], ["Pa", "3a", 0, 0, 0.4886], ["Sb", "3a", 0, 0, 0.3044], ["Sb", "3a", 0, 0, 0.8101], ["S", "9b", 0.0583, 0.6957, 0.0589], ["S", "9b", 0.0634, 0.3535, 0.5623]], "relaxed_in": "r²SCAN+rVV10", "starting_structure": "a calculated one from the Alexandria database"}, "values": {"refractive_index_at_long_wavelengths": 2.82, "electronic_permittivity": 7.95, "refractive_index_at_589_nm": 3.2, "refractive_index_at_589_nm_by_polarisation": {"across c": 3.24, "along c": 3.13}, "birefringence_at_long_wavelengths": 0.05, "birefringence_at_589_nm": 0.106, "abbe_number": null, "onset_of_direct_absorption_at_1_per_μm_eV": 2.36, "onset_above_band_gap_eV": 0.05, "onset_of_direct_absorption_at_10_per_μm_eV": 2.62, "direct_absorption_at_589_nm_per_μm": 0, "efficiency_of_an_ideal_solar_cell_0.5_μm_thick_by_direct_absorption_percent": 14.9}, "ground_state": {"method": "r²SCAN+rVV10", "program": "dft", "energy_above_hull_meV_per_atom": 71, "magnetic_order": "none"}, "notes_on_the_results": {"notes": ["Every transition is moved up by 0.64 eV, which makes the least direct gap 2.33 eV, as in HSE06. That is also its band gap, to within 0.02 eV.", "The transition across r²SCAN+rVV10's least direct gap, at a point near k = (0, 0, 0.3), is weak: its Kane energy 2|p|²/m is 0.34 eV, as a mean over polarisations (0.51 across c and 0.00 along c). The first transition at that point whose mean Kane energy is 1 eV or more lies 1.30 eV higher.", "Some polarisation reaches 1 per μm at 2.35 eV, and at 2.48 eV all of them do, a spread of 0.14 eV. By axis, it is first reached at 2.35 eV across c and 2.48 eV along c.", "Up to 9 eV, the mean ε₂, smoothed by 0.1 eV, has peaks of 13 at 3.9 eV and 6.2 at 8.5 eV.", "The mean index rises by 0.5119 from 656 to 486 nm, for an Abbe number of 4.3, which doesn't count, since the crystal absorbs at or near those wavelengths.", "Sunlight (AM1.5G) offers 8.7 mA/cm² above the band gap of 2.32 eV, of which a film 500 nm thick on a mirror, with no reflection at its front, absorbs 8.0. With only the radiative loss of a perfect absorber with that gap, a film's efficiency would be 14.9%.", "Local fields, which are strong in a molecule or a molecular ion, would lower the index most along its bonds, and can halve the birefringence. If p, d or f levels of Pa and Sb form a band edge, spin–orbit coupling mixes them, which can brighten a weak or forbidden transition, though not one that parity forbids, and can shrink the spread between polarisations. r²SCAN+rVV10 misplaces the f levels of Pa, so the transitions from or to them are unreliable.", "Spin–orbit coupling, which is left out, narrows the least direct gap by 0.18 eV, and may move the onsets by as much."]}, "run_times": {"this_property": ["HSE06 single point with band energies (10 atoms, 50 k-points, bands at 5 k-points): 71 s on 16 vCPUs (Intel Xeon).", "r²SCAN+rVV10 single point with independent-particle optics (10 atoms, 4×4×4 k-mesh, 100 bands, k·p interpolation between the k-points): 33 s on 4 vCPUs (Intel Xeon).", "r²SCAN+rVV10 single point with independent-particle optics (10 atoms, 4×4×4 k-mesh, 1 k-point for the optics, 30 empty bands): 38 s on 4 vCPUs (Intel Xeon).", "Together these used 24 vCPU-minutes."]}}